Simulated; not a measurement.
{"formula": "Ti6IrSe2", "space_group": "P-62m", "property": "relaxed structure and formation energy", "method": {"name": "r²SCAN", "program": "dft", "known_error": "On compounds other than oxides and halides in our tests, it missed measured formation enthalpies by 0.06 eV per atom and volumes by 1.6% on average. Its competing phases and elements may have used any of our builds. Put on one zero, their energies agreed within 0.13 meV per atom in nine of ten, but about one magnetic run in fifty ended in another state."}, "notes": ["The values with spin–orbit coupling rest on a further run, with no atom moved. All the others leave it out.", "The hull is built from a list of measured and predicted phases of these elements, in the same method. Most of those were relaxed by a learned potential and then loosely by DFT, which in a few left the potential's cell as it was.", "In our tests the cohesive energies of 22 transition metals missed by 0.4 eV per atom on average, and a compound carries its elements' errors in proportion.", "The states at the Fermi level are averaged over about 0.1 eV.", "A label such as Ti1 counts that element's sites, in the structure's order.", "The formation energy is relative to ω-Ti (lower in r²SCAN than its usual form), fcc Ir and trigonal Se.", "Our list of phases has no other structure of this formula, so none was compared."], "structure": {"cell": {"a": 7.003, "c": 3.425}, "sites": [["Ti", "3f", 0.4152, 0, 0], ["Ti", "3g", 0.74, 0, 0.5], ["Ir", "1a", 0, 0, 0], ["Se", "2d", "1/3", "2/3", 0.5]], "relaxed_in": "r²SCAN", "before_relaxation": {"source": "a guess, made by putting other elements into a known structure and scaling its cell", "space_group": "P-62m", "cell": {"a": 7.132, "c": 3.332}, "sites": [["Ti", "3f", 0.4048, 0, 0], ["Ti", "3g", 0.7626, 0, 0.5], ["Ir", "1a", 0, 0, 0], ["Se", "2d", "1/3", "2/3", 0.5]]}}, "values": {"formation_energy_eV_per_atom": -0.816, "energy_above_hull_meV_per_atom": 62, "cohesive_energy_eV_per_atom": 5.29, "band_gap_eV": 0.0, "states_at_fermi_level_per_eV_per_atom": 0.54, "unenhanced_sommerfeld_coefficient_mJ_per_K2_per_mol_of_atoms": 1.28, "density_g_per_cm3": 7.28, "volume_Å3_per_atom": 16.16, "magnetic_order": "none", "formation_energy_with_spin_orbit_eV_per_atom": -0.817, "band_gap_with_spin_orbit_eV": 0.0, "states_at_fermi_level_with_spin_orbit_per_eV_per_atom": 0.56, "dimensions_of_bonding": 3, "is_polar": false, "nearest_neighbours_Å": {"Ti–Ir": 2.5, "Ti–Se": 2.63}, "neighbours": {"Ti1": "4 Se at 2.72 Å, 8 Ti (2 at 2.85, 4 at 3.07 and 2 at 3.42 Å) and 1 Ir at 2.91 Å", "Ti2": "2 Ir at 2.50 Å, 2 Se at 2.63 Å and 10 Ti at 2.85 to 3.42 Å", "Ir": "9 Ti (6 at 2.50 and 3 at 2.91 Å)", "Se": "9 Ti (3 at 2.63 and 6 at 2.72 Å)"}, "shortest_distances_of_other_pairs_Å": {"Ir–Ir": 3.42}, "lowest_mixture_of_other_formulas": [{"formula": "Ti2Se", "space_group": "Pnnm", "share_of_atoms": 0.667, "formation_energy_eV_per_atom": -0.927, "structure_is_from": "the Materials Project"}, {"formula": "Ti2Ir", "space_group": "I4/mmm", "share_of_atoms": 0.333, "formation_energy_eV_per_atom": -0.781, "structure_is_by_analogy": true}], "energy_above_that_mixture_meV_per_atom": 62}, "notes_on_the_results": {"notes": ["DFT reaches this structure both by itself and after a learned potential has taken the relaxation's first steps. No distortion of lower symmetry was looked for, except any that an order of spins or orbitals brings, so the crystal may be unstable against one.", "Through its 4 Se, Ti1 shares edges with 8 Ti, and corners with 16 Ti (Ti–Se–Ti 70 to 141°). Through its 2 Se, Ti2 shares edges with 2 Ti, and corners with 12 Ti (Ti–Se–Ti 70 to 141°). That count leaves out Ir.", "No lower state came from starting with parallel or opposed spins."]}, "run_times": {"relaxation_and_ground_state": ["The learned potential PET-MAD, first guess at the structure, which DFT may not use (9 atoms): 11 s on 4 vCPUs (AMD EPYC).", "r²SCAN single point, 10 runs: from 10 s (9 atoms, 250 k-points, light settings) to 35 s (9 atoms, 250 k-points, spin-polarised, light settings) on 4 vCPUs (AMD EPYC), summing to 3.6 min.", "r²SCAN single point, 3 runs (18 atoms, 180 k-points, spin-polarised, light settings): 24 to 30 s each on 16 vCPUs (AMD EPYC), summing to 81 s.", "r²SCAN relaxation, 2 runs (9 atoms): 19 s (128 k-points, 7 steps) and 26 s (297 k-points, 6 steps) on 4 vCPUs (AMD EPYC).", "r²SCAN single point with band energies (9 atoms, 432 k-points, bands at 158 k-points): 13 s on 16 vCPUs (AMD EPYC).", "r²SCAN single point with density of states (9 atoms, 144 k-points, 1,152-point k-mesh for the density of states): 19 s on 4 vCPUs (AMD EPYC).", "r²SCAN+SOC single point with density of states (9 atoms, 144 k-points, 1,152-point k-mesh for the density of states): 21 s on 16 vCPUs (AMD EPYC).", "Together these used 50 vCPU-minutes."]}}